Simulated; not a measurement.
{"formula": "CuPt2RhO6", "space_group": "Cmmm", "property": "relaxed structure and formation energy", "method": {"name": "r²SCAN+U (U = 3 eV on Cu)", "program": "our DFT code", "known_error": "On oxides, oxysalts and halides of mono- and divalent Cu in our tests, each left out of the fit of its elements' energies, it missed measured formation enthalpies by 0.02 eV per atom on average. Its competing phases and elements may have used any of our builds. Put on one zero, their energies agreed within 0.13 meV per atom in nine of ten, but about one magnetic run in fifty ended in another state."}, "notes": ["A learned potential took the relaxation's first steps, and DFT finished it. No distortion of lower symmetry was looked for, except any that an order of spins or orbitals brings, so the crystal may be unstable against one.", "The values with spin–orbit coupling rest on a further run, with no atom moved and the spins started along c. All the others leave it out. In our tests on six compounds, our DFT code and VASP differed by 0.01 eV per atom on average in the coupling's effect on the formation energy.", "The hull is built from a list of measured and predicted phases of these elements, in the same method. Most of those were relaxed by a learned potential and then loosely by DFT, which in a few left the potential's cell as it was.", "The energies of the metals with a U, and of O₂, F₂ and Cl₂, each have a shift that is fitted to measured formation enthalpies.", "The states at the Fermi level are averaged over about 0.1 eV.", "A label such as O1 counts that element's sites, in the structure's order.", "The formation energy is relative to Cu's fitted energy, fcc Pt, fcc Rh and O₂'s fitted energy.", "Our list of phases has no other structure of this formula, so none was compared.", "The magnetic orders were compared without spin–orbit coupling, which is strong on Rh, and can change which is lowest.", "r²SCAN+U can choose the wrong magnetic order, or give one to a crystal that really has none."], "caution": "Some of these results are doubtful; see the notes after them.", "structure": {"cell": {"a": 7.116, "b": 10.037, "c": 3.109}, "sites": [["Cu", "2a", 0, 0, 0], ["Pt", "4f", 0.25, 0.25, 0.5], ["Rh", "2b", 0.5, 0, 0], ["O", "4j", 0, 0.1449, 0.5], ["O", "8p", 0.2002, 0.3699, 0]], "relaxed_in": "r²SCAN+U (U = 3 eV on Cu)", "before_relaxation": {"source": "a calculated one from the Open Quantum Materials Database", "space_group": "Cmmm", "cell": {"a": 7.148, "b": 10.075, "c": 3.11}, "sites": [["Cu", "2a", 0, 0, 0], ["Pt", "4f", 0.25, 0.25, 0.5], ["Rh", "2b", 0.5, 0, 0], ["O", "4j", 0, 0.144, 0.5], ["O", "8p", 0.2036, 0.372, 0]]}}, "values": {"formation_energy_eV_per_atom": -0.754, "energy_above_hull_meV_per_atom": 81, "band_gap_eV": 0.0, "states_at_fermi_level_per_eV_per_atom": 0.36, "unenhanced_sommerfeld_coefficient_mJ_per_K2_per_mol_of_atoms": 0.86, "density_g_per_cm3": 9.76, "volume_Å3_per_atom": 11.1, "magnetic_order": "ferromagnetic", "kind_of_order_is_decided_in_this_method": false, "net_moment_μB_per_formula_unit": 1.62, "formation_energy_with_spin_orbit_eV_per_atom": -0.768, "band_gap_with_spin_orbit_eV": 0.0, "states_at_fermi_level_with_spin_orbit_per_eV_per_atom": 0.37, "dimensions_of_bonding": 3, "is_polar": false, "nearest_neighbours_Å": {"Rh–O": 1.93, "Pt–O": 2.0, "Cu–O": 2.13}, "neighbours": {"Cu": "8 O (4 at 2.13 and 4 at 2.50 Å) [distorted CuO₈ cube]", "Pt": "6 O (4 at 2.00 and 2 at 2.07 Å) [PtO₆ octahedron, angles 78 to 102°]", "Rh": "4 O at 1.93 Å and 2 Rh at 3.11 Å [RhO₄ square, angles 85 to 95°]", "O1": "2 Pt at 2.07 Å and 2 Cu at 2.13 Å", "O2": "1 Rh at 1.93 Å, 2 Pt at 2.00 Å and 1 Cu at 2.50 Å"}, "shortest_distances_of_other_pairs_Å": {"Cu–Cu": 3.11, "Pt–Pt": 3.11, "Cu–Pt": 3.45, "Pt–Rh": 3.45, "Cu–Rh": 3.56}, "lowest_mixture_of_other_formulas": [{"formula": "CuPt3O6", "space_group": "Cmmm", "share_of_atoms": 0.5, "formation_energy_eV_per_atom": -0.741, "structure_is_from": "OQMD"}, {"formula": "RhO2", "space_group": "P4_2/mnm", "share_of_atoms": 0.3, "formation_energy_eV_per_atom": -1.055, "structure_is_from": "the Materials Project"}, {"formula": "CuPtO2", "space_group": "Pmna", "share_of_atoms": 0.2, "formation_energy_eV_per_atom": -0.738, "structure_is_from": "the Materials Project"}], "energy_above_that_mixture_meV_per_atom": 81}, "notes_on_the_results": {"notes": ["Through its 8 O, Cu shares edges with 2 Cu, 8 Pt and 2 Rh. Through its 6 O, Pt shares edges with 4 Cu and 2 Pt, and corners with 2 Pt (Pt–O–Pt 119°) and 4 Rh. Through its 4 O, Rh shares edges with 2 Cu, and corners with 8 Pt.", "The magnetic order is undecided, since the lowest states are too close to rank with confidence.", "Occupations of the d shells' natural orbitals, out of 1 for each spin, with U = 3 eV on Cu: Cu, majority 1.00 × 3, 0.99 × 2 and minority 1.00 × 3, 0.99, 0.42.", "The electrons with a U may settle in several states, and this is the lowest that a search found in this cell.", "The crystal comes out as a metal with its U, which suits insulators: a U favours moments, and an order of charges or orbitals that would open a gap can be missed."]}, "run_times": {"relaxation_and_ground_state": ["The learned potential PET-MAD, first guess at the structure, which DFT may not use (10 atoms): 13 s on 4 vCPUs (AMD EPYC).", "Our DFT code, r²SCAN+U single point, 10 runs (10 atoms): from 6 s (54 k-points, spin-polarised, light settings) to 16 s (288 k-points, spin-polarised, light settings) on 4 vCPUs (AMD EPYC), summing to 2.0 min.", "Our DFT code, r²SCAN+U single point, 14 runs (spin-polarised): from 9 s (10 atoms, 288 k-points, light settings) to 1.8 min (40 atoms, 192 k-points) on 16 vCPUs (AMD EPYC), summing to 5.3 min.", "Our DFT code, r²SCAN+U search for the lowest filling of the orbitals, 2 runs (10 atoms, 45 k-points, spin-polarised, light settings): 11 to 35 s each on 4 vCPUs (AMD EPYC).", "Our DFT code, r²SCAN+U relaxation, 5 runs (spin-polarised): from 23 s (10 atoms, 360 k-points, 7 steps) to 2.2 min (40 atoms, 192 k-points, 5 steps) on 16 vCPUs (AMD EPYC), summing to 4.0 min.", "Our DFT code, r²SCAN+U single point with band energies (10 atoms, 768 k-points, bands at 322 k-points, spin-polarised): 24 s on 16 vCPUs (AMD EPYC).", "Our DFT code, r²SCAN+U single point with density of states (10 atoms, 150 k-points, 1,200-point k-mesh for the density of states, spin-polarised): 12 s on 16 vCPUs (AMD EPYC).", "Our DFT code, r²SCAN+U+SOC single point with density of states (10 atoms, 150 k-points, 1,200-point k-mesh for the density of states): 25 s on 16 vCPUs (AMD EPYC).", "Together these used 3.0 vCPU-hours."]}}